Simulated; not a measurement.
{"series": "Ions by the loss of NH2 from Ir(NH2)ₙ, in the gas", "what_changes": "the number of NH2 ligands, n", "about": "These values are gathered from the members' own records, and the series may have further members that aren't given here. A pair of members is compared in the methods that have both. The methods disagree on it if two put it in opposite orders, each by more than any stated margin, and it's otherwise too close to tell if one is within that margin. Signs are counted likewise. A percentage is null where the mean size is within the margin. Agreement between methods doesn't show that they're right.", "quantities": [{"quantity": "the threshold at 0 K of dissociative attachment, with the electron on what is lost, in eV", "methods_and_checks": ["A threshold is the least energy that an electron has to bring for the parts at rest, with no barrier or resonance calculated, and a negative one means that the step gives out energy. Single points in PySCF, in a triple-zeta basis with diffuse functions (quadruple zeta for CCSD(T)), on ωB97X-D3(BJ) structures, with a shared spin–orbit shift and, unless the value is vertical, zero-point energy. A member may never have been made. Each ion has the lowest form that any start reached. Other isomers weren't searched for, and may lie lower. Thresholds of attachment aren't checked against measurements."], "members": [{"member": "e⁻ + Ir(NH2) → Ir + NH2⁻", "ωB97M-V": 2.44, "PBE0-D3(BJ)": 2.5, "r²SCAN-D4": 2.67, "B2GP-PLYP-D3(BJ)": 2.46, "CCSD(T)": 2.38}, {"member": "e⁻ + Ir(NH2)2 → Ir(NH2) + NH2⁻", "ωB97M-V": 2.92, "PBE0-D3(BJ)": 3.1, "r²SCAN-D4": 3.14, "B2GP-PLYP-D3(BJ)": 3.03, "CCSD(T)": 2.99}, {"member": "e⁻ + Ir(NH2)3 → Ir(NH2)2 + NH2⁻", "note": "The spin–orbit shift, which is only rough for a transition metal's ions, is 0.33 eV for this value.", "ωB97M-V": 2.65, "PBE0-D3(BJ)": 2.89, "r²SCAN-D4": 2.88, "B2GP-PLYP-D3(BJ)": 2.84, "CCSD(T)": 2.63}], "agreement": {"margin": 0.05, "all methods": {"on_each_member's_sign": {"agree": 3, "disagree": 0}, "on_each_pair's_order": {"agree": 3, "disagree": 0}}, "PBE0-D3(BJ) against ωB97M-V": {"on_each_member's_sign": {"agree": 3, "disagree": 0}, "on_each_pair's_order": {"agree": 3, "disagree": 0}, "mean_difference": 0.16, "mean_absolute_difference_as_percent_of_the_mean_size": 6.0, "mean_absolute_difference_in_changes_between_members_as_percent_of_their_mean_size": 37.5}, "r²SCAN-D4 against ωB97M-V": {"on_each_member's_sign": {"agree": 3, "disagree": 0}, "on_each_pair's_order": {"agree": 3, "disagree": 0}, "mean_difference": 0.227, "mean_absolute_difference_as_percent_of_the_mean_size": 8.5, "mean_absolute_difference_in_changes_between_members_as_percent_of_their_mean_size": 2.1}, "B2GP-PLYP-D3(BJ) against ωB97M-V": {"on_each_member's_sign": {"agree": 3, "disagree": 0}, "on_each_pair's_order": {"agree": 3, "disagree": 0}, "mean_difference": 0.107, "mean_absolute_difference_as_percent_of_the_mean_size": 4.0, "mean_absolute_difference_in_changes_between_members_as_percent_of_their_mean_size": 35.4}, "CCSD(T) against ωB97M-V": {"on_each_member's_sign": {"agree": 3, "disagree": 0}, "on_each_pair's_order": {"agree": 3, "disagree": 0}, "mean_difference": -0.00333, "mean_absolute_difference_as_percent_of_the_mean_size": 1.9, "mean_absolute_difference_in_changes_between_members_as_percent_of_their_mean_size": 27.1}}}, {"quantity": "the threshold at 0 K of dissociative ionisation, in eV", "methods_and_checks": ["A threshold is the least energy that an electron has to bring for the parts at rest, with no barrier or resonance calculated, and a negative one means that the step gives out energy. Single points in PySCF, in a triple-zeta basis with diffuse functions (quadruple zeta for CCSD(T)), on ωB97X-D3(BJ) structures, with a shared spin–orbit shift and, unless the value is vertical, zero-point energy. A member may never have been made. Each ion has the lowest form that any start reached. Other isomers weren't searched for, and may lie lower. The check that follows covers only the members that are marked as within it. On 16 measured thresholds of dissociative ionisation (of halomethanes, three hydrides and three carbonyls), ωB97M-V is off by a mean of 0.25 eV (2.1%), which passes the limit of 3% that was set beforehand, as do its trends."], "members": [{"member": "e⁻ + Ir(NH2) → Ir⁺ + NH2 + 2 e⁻", "note": "The methods disagree on the spin of Ir⁺: the triplet is lower in ωB97M-V, by up to 0.13 eV. The relaxed Ir⁺ is taken as the quintet in every method.", "ωB97M-V": 11.97, "PBE0-D3(BJ)": 11.89, "r²SCAN-D4": 12.04, "B2GP-PLYP-D3(BJ)": 11.92, "CCSD(T)": 11.78}, {"member": "e⁻ + Ir(NH2)2 → Ir(NH2)⁺ + NH2 + 2 e⁻", "ωB97M-V": 11.64, "PBE0-D3(BJ)": 11.61, "r²SCAN-D4": 11.74, "B2GP-PLYP-D3(BJ)": 11.75, "CCSD(T)": 11.85}, {"member": "e⁻ + Ir(NH2)3 → Ir(NH2)2⁺ + NH2 + 2 e⁻", "note": "The singlet of Ir(NH2)2⁺ lies too close to its triplet to be sure of its spin.", "ωB97M-V": 11.35, "PBE0-D3(BJ)": 11.33, "r²SCAN-D4": 11.28, "B2GP-PLYP-D3(BJ)": 11.47, "CCSD(T)": 11.44}], "agreement": {"margin": 0.05, "all methods": {"on_each_member's_sign": {"agree": 3, "disagree": 0}, "on_each_pair's_order": {"agree": 2, "disagree": 1}}, "PBE0-D3(BJ) against ωB97M-V": {"on_each_member's_sign": {"agree": 3, "disagree": 0}, "on_each_pair's_order": {"agree": 3, "disagree": 0}, "mean_difference": -0.0433, "mean_absolute_difference_as_percent_of_the_mean_size": 0.4, "mean_absolute_difference_in_changes_between_members_as_percent_of_their_mean_size": 9.7}, "r²SCAN-D4 against ωB97M-V": {"on_each_member's_sign": {"agree": 3, "disagree": 0}, "on_each_pair's_order": {"agree": 3, "disagree": 0}, "mean_difference": 0.0333, "mean_absolute_difference_as_percent_of_the_mean_size": 0.7, "mean_absolute_difference_in_changes_between_members_as_percent_of_their_mean_size": 27.4}, "B2GP-PLYP-D3(BJ) against ωB97M-V": {"on_each_member's_sign": {"agree": 3, "disagree": 0}, "on_each_pair's_order": {"agree": 3, "disagree": 0}, "mean_difference": 0.06, "mean_absolute_difference_as_percent_of_the_mean_size": 0.8, "mean_absolute_difference_in_changes_between_members_as_percent_of_their_mean_size": 27.4}, "CCSD(T) against ωB97M-V": {"on_each_member's_sign": {"agree": 3, "disagree": 0}, "on_each_pair's_order": {"agree": 2, "disagree": 1}, "mean_difference": 0.0367, "mean_absolute_difference_as_percent_of_the_mean_size": 1.4, "mean_absolute_difference_in_changes_between_members_as_percent_of_their_mean_size": 64.5}}}, {"quantity": "the threshold at 0 K of dissociative attachment, with the electron on what remains, in eV", "methods_and_checks": ["A threshold is the least energy that an electron has to bring for the parts at rest, with no barrier or resonance calculated, and a negative one means that the step gives out energy. Single points in PySCF, in a triple-zeta basis with diffuse functions (quadruple zeta for CCSD(T)), on ωB97X-D3(BJ) structures, with a shared spin–orbit shift and, unless the value is vertical, zero-point energy. A member may never have been made. Each ion has the lowest form that any start reached. Other isomers weren't searched for, and may lie lower. Thresholds of attachment aren't checked against measurements."], "members": [{"member": "e⁻ + Ir(NH2) → Ir⁻ + NH2", "ωB97M-V": 1.71, "PBE0-D3(BJ)": 1.63, "r²SCAN-D4": 1.61, "B2GP-PLYP-D3(BJ)": 1.6, "CCSD(T)": 1.45}, {"member": "e⁻ + Ir(NH2)2 → Ir(NH2)⁻ + NH2", "note": "In the reference determinant of B2GP-PLYP-D3(BJ), Ir(NH2)⁻ is a mixture of spins (⟨S²⟩ is 1.00, against 0.75 for a pure doublet), which makes B2GP-PLYP-D3(BJ) less sure.", "ωB97M-V": 2.71, "PBE0-D3(BJ)": 2.72, "r²SCAN-D4": 2.72, "B2GP-PLYP-D3(BJ)": 2.77, "CCSD(T)": 2.62}, {"member": "e⁻ + Ir(NH2)3 → Ir(NH2)2⁻ + NH2", "note": "In the reference determinant of CCSD(T), Ir(NH2)2⁻ is a mixture of spins (⟨S²⟩ is 0.29, against 0.00 for a pure singlet), which makes CCSD(T) and B2GP-PLYP-D3(BJ) less sure.", "ωB97M-V": 2.24, "PBE0-D3(BJ)": 2.36, "r²SCAN-D4": 2.37, "B2GP-PLYP-D3(BJ)": 2.36, "CCSD(T)": 2.07}], "agreement": {"margin": 0.05, "all methods": {"on_each_member's_sign": {"agree": 3, "disagree": 0}, "on_each_pair's_order": {"agree": 3, "disagree": 0}}, "PBE0-D3(BJ) against ωB97M-V": {"on_each_member's_sign": {"agree": 3, "disagree": 0}, "on_each_pair's_order": {"agree": 3, "disagree": 0}, "mean_difference": 0.0167, "mean_absolute_difference_as_percent_of_the_mean_size": 3.2, "mean_absolute_difference_in_changes_between_members_as_percent_of_their_mean_size": 20.0}, "r²SCAN-D4 against ωB97M-V": {"on_each_member's_sign": {"agree": 3, "disagree": 0}, "on_each_pair's_order": {"agree": 3, "disagree": 0}, "mean_difference": 0.0133, "mean_absolute_difference_as_percent_of_the_mean_size": 3.6, "mean_absolute_difference_in_changes_between_members_as_percent_of_their_mean_size": 23.0}, "B2GP-PLYP-D3(BJ) against ωB97M-V": {"on_each_member's_sign": {"agree": 3, "disagree": 0}, "on_each_pair's_order": {"agree": 3, "disagree": 0}, "mean_difference": 0.0233, "mean_absolute_difference_as_percent_of_the_mean_size": 4.4, "mean_absolute_difference_in_changes_between_members_as_percent_of_their_mean_size": 23.0}, "CCSD(T) against ωB97M-V": {"on_each_member's_sign": {"agree": 3, "disagree": 0}, "on_each_pair's_order": {"agree": 3, "disagree": 0}, "mean_difference": -0.173, "mean_absolute_difference_as_percent_of_the_mean_size": 7.8, "mean_absolute_difference_in_changes_between_members_as_percent_of_their_mean_size": 17.0}}}]}